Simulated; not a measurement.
{"guest": "Al", "face": "CoAl(110)", "about": "Al in place of Co, from the face inwards. That bears on whether it gathers at the face of a growing film of CoAl, or is buried in it. The face was cut from the crystal with a = 2.84 Å, with Al and Co outermost. It's the face that NiAl and RhAl have lowest in rev-vdW-DF2, and its surface energy is 5% above that of CoAl's own lowest, (210), at the middle of the film's range of chemical potentials. In r²SCAN+rVV10 a thinner clean slab has a lower magnetic state, which isn't used.", "method": "Plane-wave PAW DFT in VASP 6.6.1, with its usual datasets at 450 eV. rev-vdW-DF2 made the structures, from the proposals of the learned potential PET-MAD. RPBE, BEEF-vdW and r²SCAN+rVV10 are single points on those, with all lengths scaled to each one's own lattice. The face is an ideal one, in a small cell with no other defect, and energies are electronic unless they say otherwise. The slab is Al36Co36, 10.1 Å thick with its lowest 24 atoms held, in a cell of 0.68 nm² by 23.5 Å. Its k-mesh is 3×3 for structures and 4×4 shifted for energies, which are extrapolated from a Gaussian smearing of 0.2 eV, and have a dipole correction. The slab's runs have no spin, and each state was tested for a magnet from one start in rev-vdW-DF2. Against rev-vdW-DF2's, lengths are +1.3% in RPBE, +0.7% in BEEF-vdW, -0.7% in r²SCAN+rVV10. The guest is counted from solid Al, and the atom that it replaces from ferromagnetic solid Co, which needn't be in equilibrium with this compound.", "search": "One Co atom was replaced in each of 3 of its planes. At each site, PET-MAD relaxed 32 starts up to 1.5 Å off the site, and DFT the lowest one or two that stayed within 2.4 Å of it and left the other atoms on theirs. Any structure in which whole planes of the film had slid was set aside, even if lower, since these values are for the unfaulted film. The guest may be lower between the atoms, on top of the face, or where a neighbour has filled the site, none of which is sought here, and nor is any barrier.", "known_errors": ["Our check against measurements, mostly quoted ones, had only lone atoms in pure metals, with no halogen and only two on a lattice site. It added the interstitials' zero-point energies. For the deepest H's energy against the enthalpy of solution in the bulk, in 14 cases (H), rev-vdW-DF2 was off by a mean 0.11 eV (24% of their mean size), and by 21% in the changes between them, which met our mark. The first figure is 42% in RPBE, 52% in BEEF-vdW and 23% in r²SCAN+rVV10. For the face's state against the deepest, beside the enthalpy of segregation, in 15 cases (C, S, Si and H), rev-vdW-DF2 was off by a mean 0.29 eV (23% of their mean size), and by 56% in the changes between them, which missed our mark. The first figure is 25% in RPBE, 25% in BEEF-vdW and 30% in r²SCAN+rVV10. Those on a lattice site were off by 0.70 eV (50%) and 0.75 eV (79%), against measurements that we had marked beforehand as weak.", "In random samples, the differences between a case's states and tops moved by a mean 0.01 eV (1% of their mean size) and at most 0.10 eV, in 174 cases, with two more k-points each way in rev-vdW-DF2. Lone atoms' formation energies then moved by a mean 0.01 eV (1% of their mean size) and at most 0.14 eV, in 171 cases. The Bader charges' grid wasn't tested.", "Our DFT code, a second code with its own datasets, differed on the energies between states and tops by a mean 0.02 eV (1% of their mean size) and at most 0.14 eV, in 122 cases, and in r²SCAN+rVV10 by a mean 0.02 eV (1% of their mean size) and at most 0.15 eV, in 122 cases. It didn't repeat the formation energies.", "On lattice sites, a larger slab moved those differences in rev-vdW-DF2 by a mean 0.11 eV (13% of their mean size) and at most 0.53 eV, in 18 cases, and the formation energies by a mean 0.09 eV (5% of their mean size) and at most 0.59 eV, in 20 cases.", "Between the atoms, a larger slab moved those differences in rev-vdW-DF2 by a mean 0.08 eV (4% of their mean size) and at most 0.37 eV, in 9 cases, and the formation energies by a mean 0.05 eV (4% of their mean size) and at most 0.20 eV, in 9 cases.", "With three times the starts, on the same potential, 1 of 119 states and 1 of 15 tops were new or over 0.05 eV lower."], "sites": [{"site_under_the_outermost_atoms_Å": 0.2, "the_guest_lies": "in the site", "formation_energy_eV": {"rev-vdW-DF2": -0.09, "RPBE": -0.04, "BEEF-vdW": 0.01, "r²SCAN+rVV10": -0.24, "range": "0.25 eV, of values near zero", "signs": "too near zero to tell"}, "energy_over_that_at_4.1_Å_eV": {"rev-vdW-DF2": -1.87, "RPBE": -1.67, "BEEF-vdW": -1.7, "r²SCAN+rVV10": -1.98, "range": "0.31 eV, 17% of their mean size", "signs": "agree"}, "in_rev-vdW-DF2": {"move_off_the_site_Å": 0.52, "height_over_the_clean_face's_outermost_atoms_Å": 0.31, "nearest_neighbours_Å": {"Al": [2.61, 2.61, 2.64, 2.64, 2.84, 2.84], "Co": [2.68, 2.68, 3.13, 3.14]}, "bader_charge_e": 0.27, "largest_move_of_a_film_atom_Å": 0.21, "it_and_its_neighbours_Å": "Al 0.00 0.00 0.31; Al 1.50 2.12 0.01; Al -1.50 -2.12 0.01; Al -2.54 0.67 0.01; Al 2.54 -0.67 0.01; Co -0.89 2.48 -0.15; Co 0.89 -2.48 -0.15; Al -0.48 1.34 -2.15; Al 0.48 -1.34 -2.15; Co 1.87 0.66 -2.11; Co -1.87 -0.67 -2.11"}}, {"site_under_the_outermost_atoms_Å": 2.1, "the_guest_lies": "in the site", "formation_energy_eV": {"rev-vdW-DF2": 0.9, "RPBE": 0.88, "BEEF-vdW": 0.93, "r²SCAN+rVV10": 0.86, "range": "0.07 eV, 8% of their mean size", "signs": "agree"}, "energy_over_that_at_4.1_Å_eV": {"rev-vdW-DF2": -0.88, "RPBE": -0.76, "BEEF-vdW": -0.78, "r²SCAN+rVV10": -0.88, "range": "0.12 eV, 15% of their mean size", "signs": "agree"}, "in_rev-vdW-DF2": {"move_off_the_site_Å": 0.32, "height_over_the_clean_face's_outermost_atoms_Å": -1.82, "nearest_neighbours_Å": {"Co": [2.49, 2.5, 2.78, 2.78, 3.04, 3.04], "Al": [2.57, 2.57, 2.58, 2.58, 2.67, 2.67, 2.73, 2.73]}, "bader_charge_e": 0.94, "largest_move_of_a_film_atom_Å": 0.39, "it_and_its_neighbours_Å": "Al 0.00 0.00 -1.82; Co 1.80 0.64 -0.21; Co -1.80 -0.64 -0.21; Al -1.47 -2.09 -2.11; Al 1.47 2.09 -2.11; Al 2.47 -0.69 -2.12; Al -2.47 0.69 -2.12; Al -0.51 1.43 0.38; Al 0.51 -1.43 0.38; Al 0.48 -1.35 -4.15; Al -0.48 1.35 -4.15; Co 0.92 -2.60 -2.11; Co -0.92 2.60 -2.11; Co -1.88 -0.67 -4.12; Co 1.88 0.67 -4.12"}}, {"site_under_the_outermost_atoms_Å": 4.1, "the_guest_lies": "in the site", "formation_energy_eV": {"rev-vdW-DF2": 1.78, "RPBE": 1.64, "BEEF-vdW": 1.71, "r²SCAN+rVV10": 1.74, "range": "0.14 eV, 8% of their mean size", "signs": "agree"}, "in_rev-vdW-DF2": {"move_off_the_site_Å": 0.08, "height_over_the_clean_face's_outermost_atoms_Å": -4.06, "nearest_neighbours_Å": {"Al": [2.55, 2.55, 2.56, 2.56, 2.58, 2.58, 2.59, 2.59], "Co": [2.74, 2.74, 2.78, 2.78, 2.84, 2.84]}, "bader_charge_e": 0.32, "largest_move_of_a_film_atom_Å": 0.17, "it_and_its_neighbours_Å": "Al 0.00 0.00 -4.06; Al -1.46 -2.09 -4.10; Al 1.46 2.09 -4.10; Al -2.47 0.70 -4.10; Al 2.47 -0.70 -4.10; Al -0.50 1.41 -1.96; Al 0.50 -1.41 -1.96; Al 0.49 -1.38 -6.20; Al -0.49 1.38 -6.20; Co -1.85 -0.65 -2.15; Co 1.85 0.65 -2.15; Co 0.93 -2.62 -4.10; Co -0.93 2.62 -4.10; Co -1.87 -0.66 -6.10; Co 1.87 0.66 -6.10"}}], "run_times": ["rev-vdW-DF2 single points on a crystal at several volumes in VASP, 3 runs (1 to 2 atoms): 338 to 432 s each on 16 vCPUs (AMD EPYC).", "RPBE single points on a crystal at several volumes in VASP, 3 runs (1 to 2 atoms): 19 to 76 s each on 16 vCPUs (AMD EPYC).", "BEEF-vdW single points on a crystal at several volumes in VASP, 3 runs (1 to 2 atoms): 347 to 399 s each on 16 vCPUs (AMD EPYC).", "r²SCAN+rVV10 single points on a crystal at several volumes in VASP, 3 runs (1 to 2 atoms): 83 to 214 s each on 16 vCPUs (AMD EPYC).", "a search with the learned potential PET-MAD, 4 runs (72 atoms): 38 to 66 s each on 16 vCPUs (AMD EPYC, Intel Xeon).", "rev-vdW-DF2 relaxation of a slab in VASP, with the learned potential PET-MAD choosing the steps, 5 runs (72 atoms): 583 to 766 s each on 16 vCPUs (AMD EPYC, Intel Xeon).", "rev-vdW-DF2 single point on a slab in VASP, with Bader's charges by critic2, 4 runs (72 atoms): 426 to 681 s each on 16 vCPUs (AMD EPYC, Intel Xeon).", "RPBE, BEEF-vdW and r²SCAN+rVV10 single points on a slab in VASP, 4 runs (72 atoms): 2,023 to 3,101 s each on 16 vCPUs (AMD EPYC).", "rev-vdW-DF2 test for spin in VASP, 4 runs (72 atoms): 2,174 to 9,323 s each on 16 vCPUs (AMD EPYC, Intel Xeon)."]}